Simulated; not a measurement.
{"formula": "Mn3Ge", "space_group": "P6_3/mmc", "property": "dilute substitutional solute", "of": {"solute": "Sc"}, "method": {"name": "r²SCAN supercell, relaxed in a fixed cell and corrected for its strain", "program": "dft", "known_error": "In pure non-magnetic metals, plain r²SCAN missed 22 measured heats of solution by 0.13 eV on average and up to 0.5, 32 changes of volume by 0.6 Å³ and up to 3.8, with transition metals' the worst, and 18 bindings with a vacancy by 0.07 eV and up to 0.2, and all three heats at saturation were 0.3 to 0.7 eV too high; no compound was checked; no magnet was checked in this functional."}, "notes": ["Those differ slightly, which adds to the error of any difference between the runs, and can by itself fail a check.", "One atom of Sc took the place of one of Mn or Ge in a ferrimagnetic supercell of 64 atoms that repeats every 10.3 Å, and the atoms were relaxed in the fixed cell. Each of three unlike sites was calculated.", "No site between the atoms was calculated. Each relaxation kept its starting symmetry, so a lower form with less would have been missed. Zero-point motion and the entropy of vibrations are left out.", "The remaining notes are on the crystal's structure and ground state.", "A real form can lie above another if it is made at high pressure or temperature. DFT can also misrank two forms, as r²SCAN puts rutile above anatase, and hcp Co above bcc.", "r²SCAN can give a metal moments that are too large, or that the real one lacks, and can choose the wrong order.", "r²SCAN's large moments on Mn made several metals' volumes over 5% too large in our tests."], "caution": "Some of these results are doubtful; see the notes after them.", "structure": {"cell": {"a": 5.35, "c": 4.41}, "sites": [["Mn", "6h", 0.8339, 0.6678, 0.25], ["Ge", "2c", "1/3", "2/3", 0.25]], "relaxed_in": "r²SCAN", "starting_structure": "a calculated one from the Materials Project"}, "values": {"replaces": "Mn", "heat_of_solution_from_its_element_eV": -0.16, "chemical_potential_of_the_replaced_atom_for_that_heat_from_its_element_eV": -0.05, "heat_of_solution_at_saturation_eV": 1.36, "change_of_volume_Å3_per_solute_atom": 16.5}, "ground_state": {"method": "r²SCAN", "program": "dft", "energy_above_hull_meV_per_atom": 36, "magnetic_order": "ferrimagnetic"}, "notes_on_the_results": {"notes": ["Its heat of solution on Mn is −0.16 eV, counted from hcp Sc (space group P6_3/mmc, ferromagnetic in r²SCAN, unlike the real metal; the moments lower it by about 40 meV per atom), so dissolving it gives off heat. That is for the growth of the host that favours the solute most, with a chemical potential, counted from the element at 0 K, of −0.05 eV for Mn, in equilibrium with solid Mn₅Ge₂ from the Materials Project. It would be −0.10 eV on Mn and 0.88 eV on Ge, in the growth that favours each. At saturation the heat on Mn is 1.36 eV, with chemical potentials, counted from the elements at 0 K, of −1.52 eV for Sc and −0.05 eV for Mn, in equilibrium with solid Mn₄Ge from our own calculations and solid ScMnGe from the Materials Project. That heat depends on how stable solid Mn₄Ge really is, for which only a predicted structure was used. The higher that is, the less dissolves. The host lies 36 meV per atom above its competing phases, which set the chemical potentials. Its own atoms' are on average that much higher, and one element's may be several times that, which would shift the heats.", "Relaxing moves the nearest atoms: 8 Mn by 0.08 Å outwards on average; 4 Ge by 0.06 Å outwards on average. By the cell's stress and the host's bulk modulus, each atom of Sc would swell the crystal by 16.5 Å³, or 121% of a mean atom's volume. For the fixed cell's strain, 0.05 eV has been taken off its energy there. For so large a misfit, larger cells changed the heats by up to 0.2 eV in our tests. The Sc has next to no moment. It changes the crystal's net moment by −2.82 μB.", "The remaining notes are on the crystal's structure and ground state.", "Another structure of this formula, one from our own calculations in space group I4/mmm, lies 29 meV per atom below the crystal.", "A non-collinear magnetic order, of which none was calculated, is likely to be lower.", "In its magnetic order, a distortion strains the crystal by up to 0.6% and shifts atoms by up to 0.06 Å, which is averaged out in the structure that is given."]}, "run_times": {"this_property": ["Choice of a supercell: 2 s on 16 vCPUs (Intel Xeon).", "r²SCAN single point (8 atoms, 1,536 k-points, spin-polarised): 42 s on 4 vCPUs (Intel Xeon 6975P-C).", "r²SCAN single point, 9 runs (spin-polarised): from 21 s (8 atoms, 1,536 k-points) to 8.9 min (64 atoms, 192 k-points) on 16 vCPUs (AMD EPYC), summing to 27 min.", "r²SCAN single point (64 atoms, 192 k-points, spin-polarised): 4.8 min on 32 vCPUs (AMD EPYC).", "r²SCAN relaxation in a fixed cell, 6 runs (64 atoms, 3×3×3 k-mesh, spin-polarised): from 3.0 min (5 steps) to 7.2 min (6 steps) on 16 vCPUs (AMD EPYC), summing to 25 min.", "r²SCAN single point (64 atoms, 3×3×3 k-mesh, spin-polarised): 6.7 min on 16 vCPUs (AMD EPYC).", "Together these used 18 vCPU-hours.", "Its runs, timed or not, include those on the perfect crystal, but not any shared ones behind its elements' energies and its competing phases."]}}